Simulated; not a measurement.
{"formula": "Yb4Ge3Si", "space_group": "Pmm2", "property": "Bader charges", "method": {"name": "r²SCAN, with Bader's analysis of the density", "program": "our DFT code", "known_error": "In our tests on over 100 crystals, our DFT code's and VASP's mean charges of an element differed by 0.01 e in the median, and by about 0.3 e at most, in perchlorates, where our DFT code's match a calculation with all the electrons."}, "notes": ["Sites are numbered by element in the order of the structure's list, and are given only where an element's atoms differ by 0.05 e or more.", "A Bader charge is not an oxidation state: in a salt it's usually smaller, and in an alloy it also counts how the atoms share the space.", "Our own script averages the atoms' charges, and gives any maximum of the density on a bond between two like atoms of a non-metal or metalloid to those atoms.", "Electrons between the atoms, as in an electride, count as an atom's unless the density has a maximum there.", "The values leave out spin–orbit coupling.", "The remaining notes are on the crystal's structure and ground state.", "r²SCAN binds trivalent Yb too weakly, by about 0.6 eV for each Yb atom beyond its usual error, and divalent YbCl₂ by 0.4, in our tests against measurement. It also puts Yb's filled 4f levels too high, which narrows the gap of a compound of divalent Yb or closes it."], "caution": "The crystal's structure or ground state is in some doubt; see the notes after the results.", "values": {"mean_charges_e": {"Yb": 1.31, "Ge": -1.33, "Si": -1.24}, "charges_of_unlike_sites_e": {"Ge1": -1.31, "Ge2": -1.38, "Ge3": -1.31}, "mean_basin_volumes_Å3": {"Yb": 17.7, "Ge": 27.9, "Si": 27.0}}, "structure": {"cell": {"a": 3.913, "b": 4.374, "c": 10.597}, "sites": [["Yb", "1a", 0, 0, 0], ["Yb", "1b", 0, 0.5, 0.4996], ["Yb", "1c", 0.5, 0, 0.2745], ["Yb", "1d", 0.5, 0.5, 0.7787], ["Ge", "1a", 0, 0, 0.7176], ["Ge", "1b", 0, 0.5, 0.2134], ["Ge", "1c", 0.5, 0, 0.5576], ["Si", "1d", 0.5, 0.5, 0.0626]], "relaxed_in": "r²SCAN", "starting_structure": "a guess, made by putting other elements into another crystal's structure, and relaxing or resizing it with learned potentials"}, "ground_state": {"method": "r²SCAN", "program": "our DFT code", "energy_above_hull_meV_per_atom": 5, "magnetic_order": "none"}, "notes_on_the_results": {"notes": ["The remaining notes are on the crystal's structure and ground state.", "Spin–orbit coupling takes the ground state's density of states at the Fermi level from 0.93 to 3.49 per eV per atom. So large a change may come from a sharp peak, and is then unreliable."]}, "run_times": {"this_property": ["Our DFT code, r²SCAN single point with Bader charges (8 atoms, 528 k-points): 55 s on 4 vCPUs (AMD EPYC)."]}}